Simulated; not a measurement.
{"fragment": "Ti(CH3CH(CH3)O)(CH3C(CH3)O)", "formula": "TiC6H13O2", "face": "γ-TiAl(110)", "about": "Part of a network of reactions for the thermal atomic layer deposition of TiAl on itself. The slab was cut from the crystal at rev-vdW-DF2's lattice (a = 2.808, c = 4.064 Å), and is 8.4 Å thick, with its lowest 57% of atoms held and Al outermost. Its indices are those of the usual four-atom cell, whose a is √2 times that one. In rev-vdW-DF2 it had the lowest surface energy, by only 1 to 3%, of 8 endings of 5 low-index faces that aren't polar, each in its smallest cell, at chemical potentials midway between those of the film's equilibria with its two neighbouring solids. In rev-vdW-DF2's tests of this slab with Cl, CO and an adatom, a finer k-mesh than the energies' moved an energy of adsorption by up to 0.02 eV (1.3%), a wider cell (where the site was the same) by 0.02 eV (1.4%), and more held layers by 0.09 eV (6.0%), where the percentages are of those energies' mean size. The film is taken to be this form of the crystal, though it may grow in another, or be amorphous. The clean slab has no moment in rev-vdW-DF2, but r²SCAN+rVV10 has a magnetic state that is 5 meV an atom lower, which isn't used.", "method": "Plane-wave PAW DFT. rev-vdW-DF2 made the structures and vibrations, from starts that learned potentials proposed, and r²SCAN+rVV10, optB88-vdW and RPBE are single points on those structures. optB88-vdW is close kin to rev-vdW-DF2, so their agreement shows little, and RPBE has no dispersion, so it binds large fragments too weakly. A star marks what is adsorbed. Each fragment is alone in its cell on a clean face, where a film that grows is crowded and rough. Energies are electronic, with no zero-point energy unless they say so. The slab is Al48Ti36, with its lowest 48 atoms held, in a cell of 1.37 nm² by 27.5 Å, with a dipole correction. Its k-mesh is 2×2 shifted for structures and 3×3 for energies, which are extrapolated from a Gaussian smearing of 0.2 eV. Each energy had a search for lower electronic states. rev-vdW-DF2's also tested for a magnet, and the other methods have spin only where it found one. Free molecules and solids were relaxed in rev-vdW-DF2 too, in cells and meshes of their own, and each method has one cutoff for them and the slab. Atoms count as bonded within 1.22 times the sum of their covalent radii plus 0.1 Å, and hollows of different stacking aren't told apart. Wavenumbers are with the slab held still, so by the reduced mass the stretch of a bond to one of its atoms is too low, by up to about half where that atom is much the lighter.", "search": "The learned potential PET-MAD relaxed 112 starts, which were made by docking it at random sites. It then tried 96 changes to the lowest. Another learned potential relaxed 144 more starts. DFT relaxed 5 of the proposed structures.", "known_errors": ["Against 9 binding energies of H, O and small molecules on Ru, Rh and Ir, derived from measurements, the mean absolute error was 0.33 eV (29% of the mean size) in rev-vdW-DF2, 0.49 (43%) in r²SCAN+rVV10, 0.33 (29%) in optB88-vdW and 0.29 (25%) in RPBE. In rev-vdW-DF2, all of them were too strong. RPBE's error is mostly that of NH₃ and two alkanes, which it binds too weakly or not at all. In rev-vdW-DF2, 7 differences between them of over 0.2 eV (0.61 on average) were 25% off, and 100% had the right sign. So rev-vdW-DF2 missed our pass mark (0.2 eV and 25%, with differences under 50% off and 85% right in sign). Trends between faces are barely tested. No measured case had a halogen, a precursor or a large ligand, or was on Mo or a compound.", "In all 26 whole reactions that were checked against tabulated enthalpies (of metal halides, carbonyls and RuO₄), all four methods put the way from the gaseous precursor to the film too far uphill, by a mean 1.6 to 1.9 eV a molecule (47% to 57% of the mean size). Their spread doesn't show this error, and how it's shared among the steps is unknown.", "A random 75 early fragments were searched again, about three times as hard and from another seed. In rev-vdW-DF2 that found a state over 0.1 eV lower (3% of a mean formation energy) in 6 of them, by at most 0.8 eV. The larger ones among them had had about 50 to 65 starts on PET-MAD, where later ones have 112."], "first_starts_that_became_something_else_on_PET-MAD": {"Ti(CH3CH(CH3)O)* + CH3C(CH3)O*": 2}, "formation_energy_eV": {"reaction": "Ti(solid) + 6 CH4(g) + 2 H2O(g) → Ti(CH3CH(CH3)O)(CH3C(CH3)O)* + 7.5 H2(g)", "rev-vdW-DF2": 1.2, "r²SCAN+rVV10": 1.49, "optB88-vdW": 0.93, "RPBE": 3.57, "range": "2.64 eV, 147% of their mean size (0.56 eV without RPBE)", "signs": "agree"}, "in_rev-vdW-DF2": {"bonded": "Ti to 4 Al and 1 Ti; O to 1 Al (×2); C to 1 Al", "bonds_to_the_slab_Å": {"Ti1–Ti(s)": [2.57], "Ti1–Al(s)": [2.72, 2.77, 2.79, 2.94], "O12–Al(s)": [1.89], "C17–Al(s)": [2.31], "O22–Al(s)": [1.95]}, "own_bonds_Å": {"C2–C6": 1.52, "C6–C8": 1.52, "Ti1–O12": 1.99, "C6–O12": 1.45, "Ti1–C17": 2.2, "C13–C17": 1.52, "Ti1–C18": 2.56, "C17–C18": 1.53, "Ti1–O22": 1.99, "C17–O22": 1.47}, "bader_charge_e": -1.12, "bader_charges_e": {"Ti1": 1.06, "C2": 0.03, "C6": 0.47, "C8": 0.03, "O12": -1.33, "C13": 0.02, "C17": -0.15, "C18": -0.02, "O22": -1.22}, "work_function_eV": {"clean": 4.29, "with_it": 3.5}, "d_band_centre_of_the_bonded_atoms_when_clean_eV": 1.13, "moment_of_the_cell_μB": 0.04, "largest_move_of_a_slab_atom_Å": 0.21, "poses_and_their_eV_above_it_on_the_structures_mesh": [["Ti to 4 Al and 1 Ti; O to 1 Al (×2); C to 1 Al", 0.0], ["Ti to 4 Al and 1 Ti; O to 1 Al (×2); C to 1 Al", 0.08], ["Ti to 4 Al and 1 Ti; O to 1 Al; C to 1 Al", 0.2]], "structure_Å": "Ti1 0.00 0.00 1.25; C2 3.02 -0.32 3.75; H3 3.57 -0.70 4.63; H4 3.74 0.15 3.06; H5 2.32 0.46 4.10; C6 2.28 -1.45 3.07; H7 3.01 -2.21 2.72; C8 1.24 -2.13 3.94; H9 0.49 -1.41 4.31; H10 1.72 -2.60 4.81; H11 0.71 -2.91 3.38; O12 1.64 -0.94 1.86; C13 -3.33 0.83 2.62; H14 -3.57 1.90 2.69; H15 -3.50 0.36 3.60; H16 -4.03 0.38 1.89; C17 -1.88 0.60 2.22; C18 -0.97 1.09 3.35; H19 -1.11 0.48 4.26; H20 0.13 1.09 3.14; H21 -1.22 2.14 3.56; O22 -1.65 -0.83 1.98; Ti(s) 0.03 0.08 -1.32; Al(s) 2.18 -1.30 0.09; Al(s) -2.09 -1.38 0.16; Al(s) 2.15 1.52 -0.07; Al(s) -2.00 1.52 0.10"}, "doubts": ["Some of these results are doubtful; see the notes after them."], "notes_on_the_results": {"doubts": ["It has a moment, but r²SCAN+rVV10 would make the whole slab a magnet. So that method ran without spin, and its energy includes rev-vdW-DF2's change with spin, of -0.00 eV.", "It has a moment in RPBE that differs from rev-vdW-DF2's by over 2 μB, so that energy may include the slab's own magnetism."]}, "run_times": ["a search for a fragment's poses with the learned potential PET-MAD (106 atoms): 1,013 s on 16 vCPUs (AMD EPYC).", "relaxations with a learned potential, and not DFT (106 atoms): 27 s on one shared H100.", "rev-vdW-DF2 relaxation of a slab, 6 runs (84 to 106 atoms): 24 to 1,386 s each on 16 vCPUs (AMD EPYC, Intel Xeon).", "rev-vdW-DF2 single point on a slab, with a search for lower electronic states, 3 runs (84 to 106 atoms): 22 to 315 s each on 16 vCPUs (AMD EPYC).", "r²SCAN+rVV10 single point on a slab, with a search for lower electronic states, 2 runs (84 to 106 atoms): 122 to 247 s each on 16 vCPUs (AMD EPYC).", "optB88-vdW single point on a slab, with a search for lower electronic states (84 atoms): 37 s on 16 vCPUs (AMD EPYC).", "RPBE single point on a slab, with a search for lower electronic states (84 atoms): 27 s on 16 vCPUs (AMD EPYC).", "rev-vdW-DF2 single point on a slab, with a search for lower electronic states (106 atoms): 301 s on 32 vCPUs (Intel Xeon).", "rev-vdW-DF2 force constants of an adsorbate by finite differences in the DFT code, 4 runs (106 atoms): 1,070 to 1,370 s each on 16 vCPUs (AMD EPYC, Intel Xeon).", "optB88-vdW single point on a slab, with a search for lower electronic states (106 atoms): 549 s on 32 vCPUs (AMD EPYC).", "RPBE single point on a slab, with a search for lower electronic states (106 atoms): 567 s on 32 vCPUs (Intel Xeon)."]}